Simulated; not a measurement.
{"formula": "YSc2Cu4Ge2Si2", "space_group": "Immm", "property": "plasma frequency and Fermi velocity", "method": {"name": "r²SCAN", "program": "The DFT code and BoltzTraP2 26.3.1", "known_error": "In our tests on 28 metals, its plasma frequencies missed the measured ones by 13% in the median and were mostly too high, most of all in the magnets Fe and FeSn, at 1.7 and 2.6 times the measured."}, "notes": ["BoltzTraP2 interpolated the bands from 520 irreducible k-points. The sums over the Fermi surface are at 300 K, without spin–orbit coupling. The plasma frequency is Drude's, unscreened. All electrons are taken to have one mean free path λ, which isn't calculated. Correlations that make electrons heavier are left out."], "values": {"plasma_frequency_eV": 3.12, "rms_fermi_velocity_1e5_m_per_s": 5.64, "resistivity_times_mean_free_path_1e-16_ohm_m2": 30.3, "lowest_plasma_frequency_eV": 2.4, "highest_plasma_frequency_eV": 3.6, "resistivity_times_mean_free_path_along_best_axis_1e-16_ohm_m2": 25.1, "resistivity_times_mean_free_path_along_worst_axis_1e-16_ohm_m2": 49.1}, "structure": {"cell": {"a": 3.975, "b": 6.582, "c": 13.302}, "sites": [["Y", "2a", 0, 0, 0], ["Sc", "4j", 0.5, 0, 0.3725], ["Cu", "8l", 0, 0.3074, 0.3229], ["Ge", "4h", 0, 0.1869, 0.5], ["Si", "4i", 0, 0, 0.2209]], "relaxed_in": "r²SCAN", "starting_structure": "a calculated one from the Open Quantum Materials Database"}, "ground_state": {"method": "r²SCAN", "program": "dft", "energy_above_hull_meV_per_atom": 1, "magnetic_order": "none"}, "notes_on_the_results": {"notes": ["The plasma frequency is 3.60 eV along a, 3.22 along b and 2.40 along c, with a root mean square of 3.12. On their own k-mesh, these sums have 0.18 states per eV and atom at the Fermi level.", "The resistivity times λ is 25.1 × 10⁻¹⁶ Ω m² along a, 25.6 along b and 49.1 along c, with a harmonic mean of 30.3."]}, "run_times": {"this_property": ["r²SCAN single point with band energies, 5 runs (11 atoms, 240 k-points): from 10 s (bands at 77 k-points) to 21 s (bands at 320 k-points) on 16 vCPUs (AMD EPYC), summing to 73 s.", "BoltzTraP2, band interpolation and Boltzmann transport, 3 runs (11 atoms, 4 bands): from 3 s (77 irreducible k-points) to 4 s (520 irreducible k-points) on 4 vCPUs (AMD EPYC), summing to 10 s.", "Together these used 20 vCPU-minutes."]}}